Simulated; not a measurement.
{"material": "amorphous B₀.₆Hf₀.₄O₁.₀₃N₀.₄₄ on 4H-SiC", "family": "amorphous insulators on GaN and silicon carbide", "design": {"channel": "4H-SiC", "host": "B", "guest": "Hf", "share": 0.4, "nitrogen": 0.3}, "what": "one periodic stack of amorphous B₀.₆Hf₀.₄O₁.₀₃N₀.₄₄ and 4H-SiC(0001), with two interfaces", "formula": "Hf18B27C120H24N23O54Si120", "method": "Quenched from the melt with the learned potential PET-MAD, and partly relaxed in r²SCAN with the channel's inner planes held. The barriers use this stack's line-up, HSE06 edges for the channel, and dielectric-dependent PBE0 edges for the vibrating glass. The channel is two mirrored halves, whose backs are capped with hydrogen and face each other across a gap.", "check_against_measurements": {"summary": "Barriers for holes were compared with 18 photoemission values from three groups, mostly of simple oxides on GaN. A change of insulator within one group's values was 0.63 eV off, against 1.03 eV for predicting no change, but among the metal oxides alone it was hardly better than predicting no change. Barriers for electrons failed the same check (1.6 eV off, no better than no change), and oxynitrides, the interface's own dipole and the other properties are unchecked.", "properties": {"barrier for holes": {"bar": "missed, with an error in a change of 0.63 eV, where 0.5 was allowed and predicting no change gives 1.03", "least_change_taken_as_resolved": "0.65 eV"}}, "failed": {"barrier for electrons": "an error in a change of 1.63 eV, against a bar of 0.50 and 1.60 for predicting no change"}}, "known_limit": "Against 12 measured cases on GaN and SiC, ten of this method's conduction edges were within about 0.8 eV, as often high as low. MgO's was about 3 eV too low, and that of an oxide of Al and Ti 1.5 eV too high. So a change in the barrier for electrons between insulators was no better than predicting none.", "caveats": ["By our own rule, a cell is partly crystallised if its cations' strongest Bragg peak is over half a perfect crystal's. Glassy ones have 0.15 to 0.4 of it, and some lie between.", "The hybrid's gaps of these glasses can miss those of real films by about 2 eV either way. Silica's is 9.9 eV against a measured 8.9 (Afanas'ev and Stesmans, 2000), and MgO's barriers on GaN are 2.3 eV for holes and 0.1 for electrons, against a measured 1.2 and 2.8 (Supardan and colleagues, 2019)."], "quench_ps": 13.8, "partly_crystallised": false, "strongest_bragg_peak_of_the_cations": 0.176, "barriers_ev": {"electrons": 0.824, "holes": 1.729}, "r2scan_gap_at_one_k_point_ev": 2.618, "largest_force_left_ev_angstrom": 0.062, "structure_from_learned_potential": {"lattice_angstrom": [[9.228, 5.328, 0.0], [-9.228, 5.328, 0.0], [0.0, 0.0, 45.856]], "sites_fractional": [["Si", 0.9969, 0.5015, 0.5991], ["Si", 0.1638, 0.8424, 0.5988], ["Si", 0.9906, 0.9998, 0.5961], ["Si", 0.1627, 0.3322, 0.5962], ["Si", 0.3297, 0.6699, 0.5986], ["Si", 0.334, 0.1673, 0.5965], ["Si", 0.5015, 0.5039, 0.5975], ["Si", 0.6624, 0.8372, 0.5983], ["Si", 0.4986, 0.01, 0.599], ["Si", 0.6653, 0.3394, 0.5963], ["Si", 0.8278, 0.6645, 0.5986], ["Si", 0.8363, 0.179, 0.5979], ["C", 0.1629, 0.6716, 0.5858], ["C", 0.3316, 0.0013, 0.5835], ["C", 0.1642, 0.1647, 0.5837], ["C", 0.3326, 0.503, 0.5846], ["C", 0.4963, 0.839, 0.5855], ["C", 0.4972, 0.3355, 0.583], ["C", 0.6658, 0.6711, 0.5839], ["C", 0.8278, 0.0062, 0.584], ["C", 0.6659, 0.1717, 0.5844], ["C", 0.8329, 0.5028, 0.5835], ["C", 0.9941, 0.8331, 0.5843], ["C", 0.0013, 0.3397, 0.5831], ["Si", 0.1657, 0.6675, 0.5436], ["Si", 0.333, 0.9996, 0.5426], ["Si", 0.1664, 0.166, 0.5425], ["Si", 0.3335, 0.5009, 0.543], ["Si", 0.4992, 0.8346, 0.5435], ["Si", 0.4994, 0.3337, 0.5423], ["Si", 0.6668, 0.6674, 0.5429], ["Si", 0.832, 0.0011, 0.5428], ["Si", 0.6665, 0.1673, 0.543], ["Si", 0.8336, 0.5006, 0.5427], ["Si", 0.9987, 0.8325, 0.543], ["Si", 0.0, 0.3347, 0.5425], ["C", 0.1667, 0.5, 0.5291], ["C", 0.3333, 0.8333, 0.5291], ["C", 0.1667, 1.0, 0.5291], ["C", 0.3333, 0.3333, 0.5291], ["C", 0.5, 0.6667, 0.5291], ["C", 0.5, 0.1667, 0.5291], ["C", 0.6667, 0.5, 0.5291], ["C", 0.8333, 0.8333, 0.5291], ["C", 0.6667, 1.0, 0.5291], ["C", 0.8333, 0.3333, 0.5291], ["C", 0.0, 0.6667, 0.5291], ["C", 0.0, 0.1667, 0.5291], ["Si", 0.1667, 0.5, 0.4878], ["Si", 0.3333, 0.8333, 0.4878], ["Si", 0.1667, 1.0, 0.4878], ["Si", 0.3333, 0.3333, 0.4878], ["Si", 0.5, 0.6667, 0.4878], ["Si", 0.5, 0.1667, 0.4878], ["Si", 0.6667, 0.5, 0.4878], ["Si", 0.8333, 0.8333, 0.4878], ["Si", 0.6667, 1.0, 0.4878], ["Si", 0.8333, 0.3333, 0.4878], ["Si", 0.0, 0.6667, 0.4878], ["Si", 0.0, 0.1667, 0.4878], ["C", 0.1667, 0.6667, 0.474], ["C", 0.3333, 0.0, 0.474], ["C", 0.1667, 0.1667, 0.474], ["C", 0.3333, 0.5, 0.474], ["C", 0.5, 0.8333, 0.474], ["C", 0.5, 0.3333, 0.474], ["C", 0.6667, 0.6667, 0.474], ["C", 0.8333, 0.0, 0.474], ["C", 0.6667, 0.1667, 0.474], ["C", 0.8333, 0.5, 0.474], ["C", 0.0, 0.8333, 0.474], ["C", 0.0, 0.3333, 0.474], ["Si", 0.1667, 0.6667, 0.4329], ["Si", 0.3333, 0.0, 0.4329], ["Si", 0.1667, 0.1667, 0.4329], ["Si", 0.3333, 0.5, 0.4329], ["Si", 0.5, 0.8333, 0.4329], ["Si", 0.5, 0.3333, 0.4329], ["Si", 0.6667, 0.6667, 0.4329], ["Si", 0.8333, 0.0, 0.4329], ["Si", 0.6667, 0.1667, 0.4329], ["Si", 0.8333, 0.5, 0.4329], ["Si", 0.0, 0.8333, 0.4329], ["Si", 0.0, 0.3333, 0.4329], ["C", 1.0, 0.5, 0.4193], ["C", 0.1667, 0.8333, 0.4193], ["C", 0.0, 0.0, 0.4193], ["C", 0.1667, 0.3333, 0.4193], ["C", 0.3333, 0.6667, 0.4193], ["C", 0.3333, 0.1667, 0.4193], ["C", 0.5, 0.5, 0.4193], ["C", 0.6667, 0.8333, 0.4193], ["C", 0.5, 1.0, 0.4193], ["C", 0.6667, 0.3333, 0.4193], ["C", 0.8333, 0.6667, 0.4193], ["C", 0.8333, 0.1667, 0.4193], ["Si", 1.0, 0.5, 0.378], ["Si", 0.1667, 0.8333, 0.378], ["Si", 0.0, 0.0, 0.378], ["Si", 0.1667, 0.3333, 0.378], ["Si", 0.3333, 0.6667, 0.378], ["Si", 0.3333, 0.1667, 0.378], ["Si", 0.5, 0.5, 0.378], ["Si", 0.6667, 0.8333, 0.378], ["Si", 0.5, 1.0, 0.378], ["Si", 0.6667, 0.3333, 0.378], ["Si", 0.8333, 0.6667, 0.378], ["Si", 0.8333, 0.1667, 0.378], ["C", 0.1667, 0.6667, 0.3642], ["C", 0.3333, 0.0, 0.3642], ["C", 0.1667, 0.1667, 0.3642], ["C", 0.3333, 0.5, 0.3642], ["C", 0.5, 0.8333, 0.3642], ["C", 0.5, 0.3333, 0.3642], ["C", 0.6667, 0.6667, 0.3642], ["C", 0.8333, 0.0, 0.3642], ["C", 0.6667, 0.1667, 0.3642], ["C", 0.8333, 0.5, 0.3642], ["C", 0.0, 0.8333, 0.3642], ["C", 0.0, 0.3333, 0.3642], ["H", 0.1667, 0.6667, 0.3409], ["H", 0.3333, 0.0, 0.3409], ["H", 0.1667, 0.1667, 0.3409], ["H", 0.3333, 0.5, 0.3409], ["H", 0.5, 0.8333, 0.3409], ["H", 0.5, 0.3333, 0.3409], ["H", 0.6667, 0.6667, 0.3409], ["H", 0.8333, 0.0, 0.3409], ["H", 0.6667, 0.1667, 0.3409], ["H", 0.8333, 0.5, 0.3409], ["H", 0.0, 0.8333, 0.3409], ["H", 0.0, 0.3333, 0.3409], ["Si", 0.9986, 0.5005, 0.0029], ["Si", 0.168, 0.8326, 0.0018], ["Si", 1.0, 0.9948, 0.9992], ["Si", 0.1629, 0.3319, 0.9993], ["Si", 0.333, 0.667, 0.9974], ["Si", 0.3329, 0.1696, 0.999], ["Si", 0.4971, 0.5006, 0.9995], ["Si", 0.668, 0.8375, 0.9994], ["Si", 0.4996, 0.0032, 0.0002], ["Si", 0.6695, 0.3411, 0.0017], ["Si", 0.8327, 0.663, 0.9998], ["Si", 0.8351, 0.1711, 0.0032], ["C", 0.1695, 0.6672, 0.0142], ["C", 0.3339, 0.003, 0.0133], ["C", 0.1648, 0.1652, 0.0131], ["C", 0.331, 0.5006, 0.0128], ["C", 0.4993, 0.8344, 0.0122], ["C", 0.499, 0.3353, 0.0137], ["C", 0.666, 0.6685, 0.0123], ["C", 0.8348, 0.0011, 0.0136], ["C", 0.6659, 0.1695, 0.0141], ["C", 0.8337, 0.5022, 0.0158], ["C", 0.9985, 0.8304, 0.0139], ["C", 0.0012, 0.3345, 0.0153], ["Si", 0.1677, 0.6668, 0.0551], ["Si", 0.3336, 0.001, 0.0548], ["Si", 0.1665, 0.1665, 0.0544], ["Si", 0.3327, 0.5002, 0.0543], ["Si", 0.4995, 0.8329, 0.0543], ["Si", 0.4993, 0.3337, 0.0548], ["Si", 0.6664, 0.667, 0.0543], ["Si", 0.8338, 0.9998, 0.055], ["Si", 0.6662, 0.1672, 0.0553], ["Si", 0.8333, 0.5007, 0.0559], ["Si", 0.9995, 0.8327, 0.055], ["Si", 0.0008, 0.3335, 0.0558], ["C", 0.1667, 0.5, 0.0685], ["C", 0.3333, 0.8333, 0.0685], ["C", 0.1667, 1.0, 0.0685], ["C", 0.3333, 0.3333, 0.0685], ["C", 0.5, 0.6667, 0.0685], ["C", 0.5, 0.1667, 0.0685], ["C", 0.6667, 0.5, 0.0685], ["C", 0.8333, 0.8333, 0.0685], ["C", 0.6667, 1.0, 0.0685], ["C", 0.8333, 0.3333, 0.0685], ["C", 0.0, 0.6667, 0.0685], ["C", 0.0, 0.1667, 0.0685], ["Si", 0.1667, 0.5, 0.1098], ["Si", 0.3333, 0.8333, 0.1098], ["Si", 0.1667, 1.0, 0.1098], ["Si", 0.3333, 0.3333, 0.1098], ["Si", 0.5, 0.6667, 0.1098], ["Si", 0.5, 0.1667, 0.1098], ["Si", 0.6667, 0.5, 0.1098], ["Si", 0.8333, 0.8333, 0.1098], ["Si", 0.6667, 1.0, 0.1098], ["Si", 0.8333, 0.3333, 0.1098], ["Si", 0.0, 0.6667, 0.1098], ["Si", 0.0, 0.1667, 0.1098], ["C", 0.1667, 0.6667, 0.1236], ["C", 0.3333, 0.0, 0.1236], ["C", 0.1667, 0.1667, 0.1236], ["C", 0.3333, 0.5, 0.1236], ["C", 0.5, 0.8333, 0.1236], ["C", 0.5, 0.3333, 0.1236], ["C", 0.6667, 0.6667, 0.1236], ["C", 0.8333, 0.0, 0.1236], ["C", 0.6667, 0.1667, 0.1236], ["C", 0.8333, 0.5, 0.1236], ["C", 0.0, 0.8333, 0.1236], ["C", 0.0, 0.3333, 0.1236], ["Si", 0.1667, 0.6667, 0.1647], ["Si", 0.3333, 0.0, 0.1647], ["Si", 0.1667, 0.1667, 0.1647], ["Si", 0.3333, 0.5, 0.1647], ["Si", 0.5, 0.8333, 0.1647], ["Si", 0.5, 0.3333, 0.1647], ["Si", 0.6667, 0.6667, 0.1647], ["Si", 0.8333, 0.0, 0.1647], ["Si", 0.6667, 0.1667, 0.1647], ["Si", 0.8333, 0.5, 0.1647], ["Si", 0.0, 0.8333, 0.1647], ["Si", 0.0, 0.3333, 0.1647], ["C", 1.0, 0.5, 0.1783], ["C", 0.1667, 0.8333, 0.1783], ["C", 0.0, 0.0, 0.1783], ["C", 0.1667, 0.3333, 0.1783], ["C", 0.3333, 0.6667, 0.1783], ["C", 0.3333, 0.1667, 0.1783], ["C", 0.5, 0.5, 0.1783], ["C", 0.6667, 0.8333, 0.1783], ["C", 0.5, 1.0, 0.1783], ["C", 0.6667, 0.3333, 0.1783], ["C", 0.8333, 0.6667, 0.1783], ["C", 0.8333, 0.1667, 0.1783], ["Si", 1.0, 0.5, 0.2196], ["Si", 0.1667, 0.8333, 0.2196], ["Si", 0.0, 0.0, 0.2196], ["Si", 0.1667, 0.3333, 0.2196], ["Si", 0.3333, 0.6667, 0.2196], ["Si", 0.3333, 0.1667, 0.2196], ["Si", 0.5, 0.5, 0.2196], ["Si", 0.6667, 0.8333, 0.2196], ["Si", 0.5, 1.0, 0.2196], ["Si", 0.6667, 0.3333, 0.2196], ["Si", 0.8333, 0.6667, 0.2196], ["Si", 0.8333, 0.1667, 0.2196], ["C", 0.1667, 0.6667, 0.2334], ["C", 0.3333, 0.0, 0.2334], ["C", 0.1667, 0.1667, 0.2334], ["C", 0.3333, 0.5, 0.2334], ["C", 0.5, 0.8333, 0.2334], ["C", 0.5, 0.3333, 0.2334], ["C", 0.6667, 0.6667, 0.2334], ["C", 0.8333, 0.0, 0.2334], ["C", 0.6667, 0.1667, 0.2334], ["C", 0.8333, 0.5, 0.2334], ["C", 0.0, 0.8333, 0.2334], ["C", 0.0, 0.3333, 0.2334], ["H", 0.1667, 0.6667, 0.2567], ["H", 0.3333, 0.0, 0.2567], ["H", 0.1667, 0.1667, 0.2567], ["H", 0.3333, 0.5, 0.2567], ["H", 0.5, 0.8333, 0.2567], ["H", 0.5, 0.3333, 0.2567], ["H", 0.6667, 0.6667, 0.2567], ["H", 0.8333, 0.0, 0.2567], ["H", 0.6667, 0.1667, 0.2567], ["H", 0.8333, 0.5, 0.2567], ["H", 0.0, 0.8333, 0.2567], ["H", 0.0, 0.3333, 0.2567], ["B", 0.3803, 0.7229, 0.9322], ["Hf", 0.1373, 0.68, 0.8793], ["O", 0.5758, 0.6779, 0.7], ["O", 0.936, 0.0764, 0.7083], ["B", 0.4706, 0.4419, 0.8769], ["Hf", 0.251, 0.7993, 0.7153], ["O", 0.7363, 0.874, 0.8078], ["N", 0.2855, 0.5126, 0.6761], ["O", 0.7143, 0.4929, 0.9196], ["B", 0.2734, 0.6213, 0.6614], ["O", 0.3629, 0.7056, 0.7341], ["B", 0.1182, 0.3132, 0.9038], ["O", 0.1023, 0.1778, 0.9063], ["O", 0.0002, 0.3286, 0.9109], ["N", 0.3009, 0.9108, 0.8706], ["O", 0.4188, 0.6274, 0.7974], ["O", 0.9613, 0.8139, 0.7729], ["N", 0.3205, 0.6606, 0.9597], ["Hf", 0.678, 0.7091, 0.6627], ["O", 0.837, 0.1814, 0.9668], ["B", 0.8441, 0.0037, 0.7988], ["O", 0.8529, 0.2155, 0.6329], ["O", 0.0299, 0.6404, 0.9163], ["O", 0.2154, 0.6992, 0.6759], ["O", 0.7306, 0.3218, 0.7182], ["O", 0.1348, 0.0546, 0.6664], ["O", 0.16, 0.9587, 0.9096], ["O", 0.3268, 0.6696, 0.634], ["O", 0.0723, 0.8012, 0.7051], ["B", 0.6056, 0.3647, 0.9079], ["O", 0.956, 0.9854, 0.6309], ["O", 0.2188, 0.6915, 0.8284], ["N", 0.9838, 0.49, 0.6372], ["O", 0.5573, 0.1011, 0.7644], ["N", 0.4564, 0.424, 0.749], ["B", 0.3207, 0.3773, 0.7644], ["N", 0.6851, 0.3608, 0.9642], ["N", 0.8544, 0.5282, 0.7879], ["O", 0.2803, 0.6818, 0.909], ["N", 0.4712, 0.3627, 0.8995], ["Hf", 0.127, 0.5114, 0.9375], ["O", 0.0576, 0.4942, 0.8557], ["Hf", 0.386, 0.5395, 0.7148], ["B", 0.8281, 0.1301, 0.8403], ["O", 0.6757, 0.8558, 0.9634], ["O", 0.3932, 0.0002, 0.7254], ["B", 0.4635, 0.1373, 0.6489], ["O", 0.36, 0.3344, 0.6978], ["O", 0.3345, 0.1851, 0.9632], ["Hf", 0.9313, 0.6796, 0.7385], ["O", 0.2415, 0.4473, 0.7547], ["Hf", 0.006, 0.6751, 0.6609], ["B", 0.4924, 0.0234, 0.7885], ["B", 0.7543, 0.0546, 0.8926], ["N", 0.9302, 0.0301, 0.7733], ["O", 0.1561, 0.3123, 0.6312], ["B", 0.953, 0.4944, 0.793], ["N", 0.8815, 0.8686, 0.6781], ["N", 0.5208, 0.4975, 0.6353], ["O", 0.1211, 0.6837, 0.7504], ["N", 0.8306, 0.643, 0.9622], ["Hf", 0.5499, 0.34, 0.707], ["O", 0.9884, 0.7365, 0.8633], ["O", 0.9399, 0.2922, 0.749], ["B", 0.8384, 0.4017, 0.6975], ["Hf", 0.0417, 0.2553, 0.7796], ["N", 0.0683, 0.4754, 0.8], ["Hf", 0.3206, 0.3544, 0.6562], ["Hf", 0.4102, 0.8848, 0.8356], ["N", 0.9934, 0.9766, 0.9614], ["O", 0.6508, 0.4818, 0.6759], ["O", 0.4811, 0.517, 0.8551], ["O", 0.6512, 0.828, 0.6336], ["N", 0.3403, 0.1545, 0.6351], ["B", 0.9876, 0.9707, 0.6586], ["B", 0.881, 0.6864, 0.8466], ["O", 0.5017, 0.0465, 0.6346], ["Hf", 0.2755, 0.65, 0.7748], ["B", 0.9273, 0.9075, 0.7604], ["B", 0.5258, 0.0373, 0.7367], ["O", 0.3878, 0.8731, 0.7881], ["N", 0.1502, 0.3251, 0.9613], ["B", 0.1144, 0.5467, 0.8292], ["O", 0.5187, 0.8075, 0.9226], ["N", 0.8778, 0.3166, 0.6803], ["B", 0.6587, 0.4789, 0.6439], ["O", 0.1687, 0.8302, 0.9661], ["N", 0.8062, 0.6327, 0.6368], ["Hf", 0.6689, 0.1843, 0.944], ["O", 0.242, 0.2705, 0.7833], ["O", 0.5115, 0.0214, 0.9641], ["N", 0.7669, 0.6338, 0.8296], ["N", 0.7701, 0.1028, 0.8663], ["B", 0.7448, 0.5015, 0.9493], ["O", 0.6415, 0.5626, 0.7865], ["O", 0.7059, 0.5414, 0.7373], ["Hf", 0.016, 0.8054, 0.9412], ["B", 0.2417, 0.9556, 0.89], ["Hf", 0.5824, 0.6872, 0.8236], ["B", 0.6447, 0.8867, 0.9368], ["B", 0.8999, 0.9371, 0.7059], ["O", 0.6566, 0.3542, 0.632], ["B", 0.2085, 0.0192, 0.6458], ["O", 0.88, 0.8564, 0.7313], ["O", 0.6257, 0.0189, 0.7227], ["O", 0.4967, 0.1833, 0.6769], ["Hf", 0.9734, 0.1328, 0.942], ["Hf", 0.8268, 0.1769, 0.7156], ["O", 0.6151, 0.2425, 0.9073], ["B", 0.6018, 0.5109, 0.7578], ["O", 0.9945, 0.4934, 0.9677], ["O", 0.9065, 0.5496, 0.6983], ["N", 0.1522, 0.8713, 0.6365], ["O", 0.2528, 0.4307, 0.9071], ["B", 0.7624, 0.5737, 0.801], ["N", 0.8878, 0.1441, 0.8145], ["O", 0.5221, 0.8012, 0.8485], ["N", 0.7496, 0.021, 0.9211], ["B", 0.9096, 0.3422, 0.6496], ["O", 0.4837, 0.4908, 0.9635], ["O", 0.5274, 0.0767, 0.8162], ["Hf", 0.3383, 0.3407, 0.9386]]}, "structure_after_r2scan": {"lattice_angstrom": [[9.228, 5.328, 0.0], [-9.228, 5.328, 0.0], [0.0, 0.0, 45.856]], "sites_fractional": [["Si", 0.9979, 0.4985, 0.5989], ["Si", 0.1657, 0.8392, 0.5985], ["Si", 0.992, 0.9973, 0.5965], ["Si", 0.1646, 0.3304, 0.5964], ["Si", 0.3311, 0.6668, 0.5983], ["Si", 0.3359, 0.1643, 0.5962], ["Si", 0.5032, 0.5007, 0.5973], ["Si", 0.664, 0.8335, 0.5985], ["Si", 0.5005, 0.006, 0.5983], ["Si", 0.6665, 0.335, 0.5957], ["Si", 0.8289, 0.6609, 0.5982], ["Si", 0.8375, 0.1761, 0.5975], ["C", 0.1645, 0.6689, 0.5856], ["C", 0.3333, 0.9987, 0.5832], ["C", 0.1653, 0.1625, 0.584], ["C", 0.334, 0.5007, 0.5846], ["C", 0.4981, 0.8358, 0.5855], ["C", 0.4986, 0.3328, 0.5827], ["C", 0.6669, 0.6687, 0.5838], ["C", 0.8291, 0.0032, 0.5843], ["C", 0.6674, 0.1684, 0.5839], ["C", 0.8338, 0.4996, 0.5832], ["C", 0.9956, 0.831, 0.5843], ["C", 0.003, 0.3371, 0.583], ["Si", 0.1658, 0.667, 0.5435], ["Si", 0.3331, 0.9992, 0.5425], ["Si", 0.1664, 0.1655, 0.5427], ["Si", 0.3337, 0.5003, 0.543], ["Si", 0.4996, 0.834, 0.5434], ["Si", 0.4995, 0.3331, 0.5422], ["Si", 0.667, 0.667, 0.5429], ["Si", 0.832, 0.0005, 0.5429], ["Si", 0.6668, 0.1668, 0.5427], ["Si", 0.8338, 0.5001, 0.5426], ["Si", 0.9987, 0.8321, 0.543], ["Si", 0.0005, 0.3344, 0.5425], ["C", 0.1667, 0.5, 0.5291], ["C", 0.3333, 0.8333, 0.5291], ["C", 0.1667, 1.0, 0.5291], ["C", 0.3333, 0.3333, 0.5291], ["C", 0.5, 0.6667, 0.5291], ["C", 0.5, 0.1667, 0.5291], ["C", 0.6667, 0.5, 0.5291], ["C", 0.8333, 0.8333, 0.5291], ["C", 0.6667, 1.0, 0.5291], ["C", 0.8333, 0.3333, 0.5291], ["C", 0.0, 0.6667, 0.5291], ["C", 0.0, 0.1667, 0.5291], ["Si", 0.1667, 0.5, 0.4878], ["Si", 0.3333, 0.8333, 0.4878], ["Si", 0.1667, 1.0, 0.4878], ["Si", 0.3333, 0.3333, 0.4878], ["Si", 0.5, 0.6667, 0.4878], ["Si", 0.5, 0.1667, 0.4878], ["Si", 0.6667, 0.5, 0.4878], ["Si", 0.8333, 0.8333, 0.4878], ["Si", 0.6667, 1.0, 0.4878], ["Si", 0.8333, 0.3333, 0.4878], ["Si", 0.0, 0.6667, 0.4878], ["Si", 0.0, 0.1667, 0.4878], ["C", 0.1667, 0.6667, 0.474], ["C", 0.3333, 0.0, 0.474], ["C", 0.1667, 0.1667, 0.474], ["C", 0.3333, 0.5, 0.474], ["C", 0.5, 0.8333, 0.474], ["C", 0.5, 0.3333, 0.474], ["C", 0.6667, 0.6667, 0.474], ["C", 0.8333, 0.0, 0.474], ["C", 0.6667, 0.1667, 0.474], ["C", 0.8333, 0.5, 0.474], ["C", 0.0, 0.8333, 0.474], ["C", 0.0, 0.3333, 0.474], ["Si", 0.1667, 0.6667, 0.4329], ["Si", 0.3333, 0.0, 0.4329], ["Si", 0.1667, 0.1667, 0.4329], ["Si", 0.3333, 0.5, 0.4329], ["Si", 0.5, 0.8333, 0.4329], ["Si", 0.5, 0.3333, 0.4329], ["Si", 0.6667, 0.6667, 0.4329], ["Si", 0.8333, 0.0, 0.4329], ["Si", 0.6667, 0.1667, 0.4329], ["Si", 0.8333, 0.5, 0.4329], ["Si", 0.0, 0.8333, 0.4329], ["Si", 0.0, 0.3333, 0.4329], ["C", 1.0, 0.5, 0.4193], ["C", 0.1667, 0.8333, 0.4193], ["C", 0.0, 0.0, 0.4193], ["C", 0.1667, 0.3333, 0.4193], ["C", 0.3333, 0.6667, 0.4193], ["C", 0.3333, 0.1667, 0.4193], ["C", 0.5, 0.5, 0.4193], ["C", 0.6667, 0.8333, 0.4193], ["C", 0.5, 1.0, 0.4193], ["C", 0.6667, 0.3333, 0.4193], ["C", 0.8333, 0.6667, 0.4193], ["C", 0.8333, 0.1667, 0.4193], ["Si", 1.0, 0.5, 0.378], ["Si", 0.1667, 0.8333, 0.378], ["Si", 0.0, 0.0, 0.378], ["Si", 0.1667, 0.3333, 0.378], ["Si", 0.3333, 0.6667, 0.378], ["Si", 0.3333, 0.1667, 0.378], ["Si", 0.5, 0.5, 0.378], ["Si", 0.6667, 0.8333, 0.378], ["Si", 0.5, 1.0, 0.378], ["Si", 0.6667, 0.3333, 0.378], ["Si", 0.8333, 0.6667, 0.378], ["Si", 0.8333, 0.1667, 0.378], ["C", 0.1667, 0.6667, 0.3642], ["C", 0.3333, 0.0, 0.3642], ["C", 0.1667, 0.1667, 0.3642], ["C", 0.3333, 0.5, 0.3642], ["C", 0.5, 0.8333, 0.3642], ["C", 0.5, 0.3333, 0.3642], ["C", 0.6667, 0.6667, 0.3642], ["C", 0.8333, 0.0, 0.3642], ["C", 0.6667, 0.1667, 0.3642], ["C", 0.8333, 0.5, 0.3642], ["C", 0.0, 0.8333, 0.3642], ["C", 0.0, 0.3333, 0.3642], ["H", 0.1667, 0.6667, 0.3409], ["H", 0.3333, 0.0, 0.3409], ["H", 0.1667, 0.1667, 0.3409], ["H", 0.3333, 0.5, 0.3409], ["H", 0.5, 0.8333, 0.3409], ["H", 0.5, 0.3333, 0.3409], ["H", 0.6667, 0.6667, 0.3409], ["H", 0.8333, 0.0, 0.3409], ["H", 0.6667, 0.1667, 0.3409], ["H", 0.8333, 0.5, 0.3409], ["H", 0.0, 0.8333, 0.3409], ["H", 0.0, 0.3333, 0.3409], ["Si", 0.9997, 0.4985, 0.0027], ["Si", 0.169, 0.8307, 0.0017], ["Si", 0.0013, 0.9918, 0.9989], ["Si", 0.1646, 0.3296, 0.9993], ["Si", 0.3341, 0.6649, 0.9976], ["Si", 0.3338, 0.1671, 0.9992], ["Si", 0.4983, 0.4985, 0.9994], ["Si", 0.6684, 0.8354, 0.9994], ["Si", 0.5001, 0.0009, 0.0001], ["Si", 0.6705, 0.3393, 0.0012], ["Si", 0.8342, 0.6612, 0.9992], ["Si", 0.8363, 0.169, 0.0031], ["C", 0.1701, 0.6655, 0.0141], ["C", 0.3347, 0.001, 0.0134], ["C", 0.1658, 0.1632, 0.0131], ["C", 0.3324, 0.4987, 0.0128], ["C", 0.5003, 0.833, 0.0123], ["C", 0.5002, 0.3336, 0.0136], ["C", 0.6672, 0.667, 0.012], ["C", 0.8357, 0.9992, 0.0134], ["C", 0.667, 0.1678, 0.0139], ["C", 0.8348, 0.5004, 0.0155], ["C", 0.9997, 0.8283, 0.0139], ["C", 0.0022, 0.3328, 0.0152], ["Si", 0.1677, 0.6664, 0.055], ["Si", 0.3336, 0.0006, 0.0548], ["Si", 0.1664, 0.166, 0.0544], ["Si", 0.3328, 0.4997, 0.0543], ["Si", 0.4995, 0.8327, 0.0543], ["Si", 0.4996, 0.3334, 0.0548], ["Si", 0.6667, 0.6666, 0.0542], ["Si", 0.8341, 0.9996, 0.0548], ["Si", 0.6664, 0.167, 0.0552], ["Si", 0.8334, 0.5004, 0.0557], ["Si", 0.9994, 0.8322, 0.0549], ["Si", 0.001, 0.3332, 0.0556], ["C", 0.1667, 0.5, 0.0685], ["C", 0.3333, 0.8333, 0.0685], ["C", 0.1667, 1.0, 0.0685], ["C", 0.3333, 0.3333, 0.0685], ["C", 0.5, 0.6667, 0.0685], ["C", 0.5, 0.1667, 0.0685], ["C", 0.6667, 0.5, 0.0685], ["C", 0.8333, 0.8333, 0.0685], ["C", 0.6667, 1.0, 0.0685], ["C", 0.8333, 0.3333, 0.0685], ["C", 0.0, 0.6667, 0.0685], ["C", 0.0, 0.1667, 0.0685], ["Si", 0.1667, 0.5, 0.1098], ["Si", 0.3333, 0.8333, 0.1098], ["Si", 0.1667, 1.0, 0.1098], ["Si", 0.3333, 0.3333, 0.1098], ["Si", 0.5, 0.6667, 0.1098], ["Si", 0.5, 0.1667, 0.1098], ["Si", 0.6667, 0.5, 0.1098], ["Si", 0.8333, 0.8333, 0.1098], ["Si", 0.6667, 1.0, 0.1098], ["Si", 0.8333, 0.3333, 0.1098], ["Si", 0.0, 0.6667, 0.1098], ["Si", 0.0, 0.1667, 0.1098], ["C", 0.1667, 0.6667, 0.1236], ["C", 0.3333, 0.0, 0.1236], ["C", 0.1667, 0.1667, 0.1236], ["C", 0.3333, 0.5, 0.1236], ["C", 0.5, 0.8333, 0.1236], ["C", 0.5, 0.3333, 0.1236], ["C", 0.6667, 0.6667, 0.1236], ["C", 0.8333, 0.0, 0.1236], ["C", 0.6667, 0.1667, 0.1236], ["C", 0.8333, 0.5, 0.1236], ["C", 0.0, 0.8333, 0.1236], ["C", 0.0, 0.3333, 0.1236], ["Si", 0.1667, 0.6667, 0.1647], ["Si", 0.3333, 0.0, 0.1647], ["Si", 0.1667, 0.1667, 0.1647], ["Si", 0.3333, 0.5, 0.1647], ["Si", 0.5, 0.8333, 0.1647], ["Si", 0.5, 0.3333, 0.1647], ["Si", 0.6667, 0.6667, 0.1647], ["Si", 0.8333, 0.0, 0.1647], ["Si", 0.6667, 0.1667, 0.1647], ["Si", 0.8333, 0.5, 0.1647], ["Si", 0.0, 0.8333, 0.1647], ["Si", 0.0, 0.3333, 0.1647], ["C", 1.0, 0.5, 0.1783], ["C", 0.1667, 0.8333, 0.1783], ["C", 0.0, 0.0, 0.1783], ["C", 0.1667, 0.3333, 0.1783], ["C", 0.3333, 0.6667, 0.1783], ["C", 0.3333, 0.1667, 0.1783], ["C", 0.5, 0.5, 0.1783], ["C", 0.6667, 0.8333, 0.1783], ["C", 0.5, 1.0, 0.1783], ["C", 0.6667, 0.3333, 0.1783], ["C", 0.8333, 0.6667, 0.1783], ["C", 0.8333, 0.1667, 0.1783], ["Si", 1.0, 0.5, 0.2196], ["Si", 0.1667, 0.8333, 0.2196], ["Si", 0.0, 0.0, 0.2196], ["Si", 0.1667, 0.3333, 0.2196], ["Si", 0.3333, 0.6667, 0.2196], ["Si", 0.3333, 0.1667, 0.2196], ["Si", 0.5, 0.5, 0.2196], ["Si", 0.6667, 0.8333, 0.2196], ["Si", 0.5, 1.0, 0.2196], ["Si", 0.6667, 0.3333, 0.2196], ["Si", 0.8333, 0.6667, 0.2196], ["Si", 0.8333, 0.1667, 0.2196], ["C", 0.1667, 0.6667, 0.2334], ["C", 0.3333, 0.0, 0.2334], ["C", 0.1667, 0.1667, 0.2334], ["C", 0.3333, 0.5, 0.2334], ["C", 0.5, 0.8333, 0.2334], ["C", 0.5, 0.3333, 0.2334], ["C", 0.6667, 0.6667, 0.2334], ["C", 0.8333, 0.0, 0.2334], ["C", 0.6667, 0.1667, 0.2334], ["C", 0.8333, 0.5, 0.2334], ["C", 0.0, 0.8333, 0.2334], ["C", 0.0, 0.3333, 0.2334], ["H", 0.1667, 0.6667, 0.2567], ["H", 0.3333, 0.0, 0.2567], ["H", 0.1667, 0.1667, 0.2567], ["H", 0.3333, 0.5, 0.2567], ["H", 0.5, 0.8333, 0.2567], ["H", 0.5, 0.3333, 0.2567], ["H", 0.6667, 0.6667, 0.2567], ["H", 0.8333, 0.0, 0.2567], ["H", 0.6667, 0.1667, 0.2567], ["H", 0.8333, 0.5, 0.2567], ["H", 0.0, 0.8333, 0.2567], ["H", 0.0, 0.3333, 0.2567], ["B", 0.3821, 0.7138, 0.9323], ["Hf", 0.146, 0.6677, 0.8791], ["O", 0.5953, 0.6691, 0.7021], ["O", 0.9431, 0.0543, 0.7074], ["B", 0.4727, 0.4237, 0.8764], ["Hf", 0.2617, 0.7847, 0.7159], ["O", 0.7504, 0.8513, 0.808], ["N", 0.3081, 0.5173, 0.6764], ["O", 0.7247, 0.4901, 0.9188], ["B", 0.2843, 0.6191, 0.6614], ["O", 0.3757, 0.6938, 0.7346], ["B", 0.1181, 0.3009, 0.9029], ["O", 0.0922, 0.1613, 0.9054], ["O", 0.0042, 0.3234, 0.9105], ["N", 0.3128, 0.8935, 0.8703], ["O", 0.4355, 0.6098, 0.796], ["O", 0.9677, 0.7936, 0.7733], ["N", 0.3225, 0.6548, 0.9599], ["Hf", 0.679, 0.6969, 0.6626], ["O", 0.8398, 0.1777, 0.9667], ["B", 0.8557, 0.9829, 0.7987], ["O", 0.8565, 0.2133, 0.6324], ["O", 0.0402, 0.637, 0.9162], ["O", 0.2208, 0.6903, 0.6761], ["O", 0.74, 0.3052, 0.7165], ["O", 0.1406, 0.0495, 0.6664], ["O", 0.1718, 0.9518, 0.9079], ["O", 0.3302, 0.6656, 0.6337], ["O", 0.0846, 0.7909, 0.7067], ["B", 0.6158, 0.3595, 0.9076], ["O", 0.959, 0.9823, 0.6314], ["O", 0.2353, 0.6723, 0.8284], ["N", 0.9883, 0.4885, 0.6371], ["O", 0.589, 0.0648, 0.7633], ["N", 0.468, 0.4043, 0.7488], ["B", 0.332, 0.3572, 0.7637], ["N", 0.6875, 0.357, 0.9636], ["N", 0.8657, 0.5069, 0.7881], ["O", 0.2848, 0.6626, 0.9085], ["N", 0.4794, 0.3537, 0.9], ["Hf", 0.1288, 0.5009, 0.938], ["O", 0.0653, 0.4798, 0.8558], ["Hf", 0.4025, 0.5322, 0.7152], ["B", 0.8354, 0.1118, 0.8395], ["O", 0.6762, 0.8516, 0.9634], ["O", 0.4102, 0.983, 0.7264], ["B", 0.4693, 0.1318, 0.6482], ["O", 0.3708, 0.3284, 0.6974], ["O", 0.3353, 0.1797, 0.9634], ["Hf", 0.9425, 0.6609, 0.739], ["O", 0.2558, 0.4314, 0.7544], ["Hf", 0.0087, 0.6723, 0.6616], ["B", 0.5192, 0.9962, 0.7879], ["B", 0.7579, 0.0449, 0.892], ["N", 0.9386, 0.0099, 0.7727], ["O", 0.1632, 0.3149, 0.6316], ["B", 0.9639, 0.4719, 0.7931], ["N", 0.8928, 0.8485, 0.6775], ["N", 0.5244, 0.4902, 0.6351], ["O", 0.1318, 0.664, 0.7507], ["N", 0.8372, 0.6411, 0.9616], ["Hf", 0.56, 0.3289, 0.7064], ["O", 0.0007, 0.7283, 0.8624], ["O", 0.9539, 0.274, 0.748], ["B", 0.8519, 0.3901, 0.6971], ["Hf", 0.0511, 0.2347, 0.779], ["N", 0.0802, 0.4554, 0.8005], ["Hf", 0.3259, 0.3481, 0.6563], ["Hf", 0.4275, 0.8674, 0.8359], ["N", 0.9962, 0.9708, 0.9611], ["O", 0.6576, 0.4723, 0.6756], ["O", 0.4795, 0.4897, 0.8533], ["O", 0.6555, 0.8202, 0.6341], ["N", 0.346, 0.1501, 0.6349], ["B", 0.9938, 0.9604, 0.6584], ["B", 0.8904, 0.6669, 0.8465], ["O", 0.5048, 0.0395, 0.6339], ["Hf", 0.2871, 0.6312, 0.7749], ["B", 0.9347, 0.8869, 0.7602], ["B", 0.5455, 0.0131, 0.735], ["O", 0.4019, 0.8522, 0.7885], ["N", 0.1533, 0.321, 0.9611], ["B", 0.1261, 0.5291, 0.8295], ["O", 0.5192, 0.806, 0.9227], ["N", 0.9008, 0.3119, 0.6801], ["B", 0.6632, 0.4708, 0.6433], ["O", 0.1708, 0.8275, 0.9661], ["N", 0.8077, 0.6247, 0.6361], ["Hf", 0.6718, 0.1788, 0.9442], ["O", 0.2499, 0.2472, 0.7818], ["O", 0.5123, 0.0179, 0.9641], ["N", 0.7736, 0.6036, 0.8303], ["N", 0.7733, 0.0883, 0.8653], ["B", 0.7521, 0.499, 0.9487], ["O", 0.6493, 0.5348, 0.7872], ["O", 0.7178, 0.5218, 0.738], ["Hf", 0.0232, 0.8017, 0.9401], ["B", 0.2544, 0.9442, 0.889], ["Hf", 0.594, 0.6643, 0.823], ["B", 0.6456, 0.884, 0.9369], ["B", 0.9081, 0.9144, 0.7055], ["O", 0.658, 0.3448, 0.6315], ["B", 0.2147, 0.0147, 0.6459], ["O", 0.8882, 0.8356, 0.7311], ["O", 0.6404, 0.0021, 0.7174], ["O", 0.5018, 0.1736, 0.6765], ["Hf", 0.9745, 0.1257, 0.942], ["Hf", 0.8425, 0.1635, 0.7137], ["O", 0.6278, 0.2386, 0.9067], ["B", 0.6119, 0.4878, 0.7583], ["O", 0.9978, 0.49, 0.9675], ["O", 0.9147, 0.5381, 0.698], ["N", 0.1555, 0.8667, 0.6363], ["O", 0.2561, 0.4126, 0.9061], ["B", 0.7704, 0.5467, 0.8015], ["N", 0.8986, 0.1225, 0.8142], ["O", 0.5341, 0.778, 0.8483], ["N", 0.7524, 0.0147, 0.9208], ["B", 0.9212, 0.3403, 0.6491], ["O", 0.4857, 0.4871, 0.9634], ["O", 0.5586, 0.0526, 0.8152], ["Hf", 0.3444, 0.3354, 0.9386]]}, "definitions": "The barrier for holes is the channel's valence edge less the insulator's, and that for electrons is the insulator's conduction edge less the channel's. By our own rule, the glass's valence edge passes over one filled level for every 20 anions, which in oxides usually puts it 0.2 to 0.7 eV under the highest, and with nitrogen can put it further. Its conduction edge passes over up to as many empty levels that are spread over fewer than ten atoms.", "run_times": ["r²SCAN and HSE06 on the channel's crystal (8 atoms): 8 s on 16 vCPUs (Intel Xeon).", "melt, quench and vibrations of the glass with PET-MAD, 6 runs (124 atoms): 1,481 to 2,968 s each on 4 vCPUs (AMD EPYC, Intel Xeon).", "r²SCAN relaxation of the glass in the DFT code, 6 runs (124 atoms): 357 to 1,011 s each on 16 vCPUs (Intel Xeon).", "levels of the glass in the DFT code, once with HSE06 and twice with dielectric-dependent PBE0, 6 runs (124 atoms): 617 to 1,499 s each on 16 vCPUs (Intel Xeon).", "melt and quench of the insulator on the channel with PET-MAD, 10 runs (290 atoms): 651 to 3,764 s each on 16 vCPUs (AMD EPYC, Intel Xeon).", "r²SCAN relaxation of the stack in the DFT code, 10 runs (386 atoms): 271 to 754 s each on 16 vCPUs (Intel Xeon)."]}